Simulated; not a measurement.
{"formula": "La4FeZn", "space_group": "C2/c", "property": "magnetic ground state among collinear orders", "method": {"name": "r²SCAN", "program": "dft", "known_error": "On metals of V to Ni other than oxides and halides in our tests, it told rightly whether a magnet has a net moment or is an antiferromagnet in 82 of 96, made strong magnets' net moments 14% too large on average, and gave moments to 13 of 22 that have no magnetic order. Its competing phases and elements may have used any of our builds. Put on one zero, their energies agreed within 0.13 meV per atom in nine of ten, but about one magnetic run in fifty ended in another state."}, "notes": ["The moments are spins alone, and a site's is that within a sphere whose radius is about 0.4 of its atom's shortest bond.", "A label such as La1 counts that element's sites, in the structure's order.", "Moments that are too large can reverse the polarisation's sign, as they do in iron.", "r²SCAN puts the magnetic metals Cr, Fe and Co too low in energy beside many of their compounds, so one that has been made can seem unstable, most of all where that element is among its competing phases.", "In our tests r²SCAN made most magnetic metals' net moments too large, a few by over half. A weak moment can be several times too large, and even a large one may not be real."], "caution": "Some of these results are doubtful; see the notes after them.", "structure": {"cell": {"a": 8.748, "b": 13.032, "c": 6.536, "beta": 105.96}, "sites": [["La", "8f", 0.1064, 0.1705, 0.0387], ["La", "8f", 0.2066, 0.4199, 0.4123], ["Fe", "4e", 0, 0.9996, 0.25], ["Zn", "4e", 0, 0.6266, 0.25]], "relaxed_in": "r²SCAN", "starting_structure": "a calculated one from the Alexandria database"}, "values": {"magnetic_order": "ferromagnetic", "kind_of_order_is_decided_in_this_method": true, "net_moment_μB_per_formula_unit": 0.86, "magnetisation_T": 0.056, "site_moments_μB": {"La1": -0.18, "La2": -0.16, "Fe": 2.37, "Zn": 0.08}, "spin_polarisation_at_fermi_level_percent": -13, "list_of_orders": [{"order": "parallel spins", "energy_meV_per_magnetic_atom": 0}, {"order": "spins opposed in none of the Fe–Fe pairs at 3.27 Å and 1/4 at 7.85 Å", "energy_meV_per_magnetic_atom": 9.7}, {"order": "spins opposed in none of the Fe–Fe pairs at 3.27 Å and half at 7.85 Å", "energy_meV_per_magnetic_atom": 25}, {"order": "spins opposed in none of the Fe–Fe pairs at 3.27 Å and all at 7.85 Å", "energy_meV_per_magnetic_atom": 49}, {"order": "spins opposed in all of the Fe–Fe pairs at 3.27 Å and none at 7.85 Å", "energy_meV_per_magnetic_atom": 104}]}, "ground_state": {"method": "r²SCAN", "program": "dft", "energy_above_hull_meV_per_atom": 111}, "notes_on_the_results": {"notes": ["By their coarse meshes of k-points, the list's energies can be several meV off.", "The polarisation is averaged over about 0.1 eV, and is negative since it favours the minority spin.", "This is the lowest state found from 16 collinear starts. The list's distances and energies, per Fe, are from rougher runs with fewer k-points, on the structure relaxed from parallel spins. With the two compared states relaxed and with the full k-points, the best other state of short period (spins opposed in none of the pairs at 3.27 Å and half at 7.85 Å) lies 20 meV per Fe higher. An order that turns over less often, as with two layers up and two down, or unevenly, as with one spin in four, lies closer to parallel spins, at +7.2 meV per Fe with the full k-points, but isn't counted as the best other state. The list leaves out further states, from +122 up."]}}